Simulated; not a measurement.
{"formula": "AgCd2PaO6", "space_group": "C2/m", "property": "relaxed structure and formation energy", "method": {"name": "r²SCAN", "program": "dft", "known_error": "On compounds of Pa to Cm in our tests, with or without rVV10, it missed over 50 measured formation enthalpies by 0.07 to 0.08 eV per atom and 147 volumes by 2.2% on average. Its competing phases and elements may have used any of our builds. Put on one zero, their energies agreed within 0.13 meV per atom in nine of ten, but about one magnetic run in fifty ended in another state."}, "notes": ["The values with spin–orbit coupling rest on a further run, with no atom moved. All the others leave it out. With Pa to Cm we haven't tested the coupling's effect on the formation energy against measurement, and it can differ much between functionals and between programs.", "The hull is built from a list of measured and predicted phases of these elements, in the same method. Most of those were relaxed by a learned potential and then loosely by DFT, which in a few left the potential's cell as it was.", "In our tests the cohesive energies of 22 transition metals missed by 0.4 eV per atom on average, and a compound carries its elements' errors in proportion.", "In our tests the cohesive energies of Th to Cm missed by up to 1 eV per atom.", "A label such as O1 counts that element's sites, in the structure's order.", "Our list of phases has no other structure of this formula, so none was compared.", "Few compounds of Pa have been made, so a missing competing phase is likelier than usual.", "Protactinium has no stable isotope, so this crystal is radioactive.", "Where empty 5f levels set the gap, that in r²SCAN can be far narrower than a hybrid functional's, and we haven't tested it against measurement.", "With spin–orbit coupling a gap in r²SCAN is usually too narrow, so it needn't be nearer the real one than the gap without."], "structure": {"cell": {"a": 10.781, "b": 5.734, "c": 5.312, "beta": 116.25}, "sites": [["Ag", "2a", 0, 0, 0], ["Cd", "4i", 0.2516, 0, 0.8143], ["Pa", "2d", 0, 0.5, 0.5], ["O", "4i", 0.3112, 0, 0.482], ["O", "8j", 0.0915, 0.2352, 0.8597]], "relaxed_in": "r²SCAN", "before_relaxation": {"source": "a calculated one from the Alexandria database", "space_group": "C2/m", "cell": {"a": 11, "b": 5.815, "c": 5.374, "beta": 115.71}, "sites": [["Ag", "2a", 0, 0, 0], ["Cd", "4i", 0.2525, 0, 0.8196], ["Pa", "2d", 0, 0.5, 0.5], ["O", "4i", 0.3168, 0, 0.4944], ["O", "8j", 0.0916, 0.2358, 0.855]]}}, "values": {"formation_energy_eV_per_atom": -1.833, "energy_above_hull_meV_per_atom": 81, "cohesive_energy_eV_per_atom": 4.68, "band_gap_eV": 1.56, "gap_is_direct": false, "least_direct_gap_eV": 1.64, "density_g_per_cm3": 7.44, "volume_Å3_per_atom": 14.73, "magnetic_order": "none", "formation_energy_with_spin_orbit_eV_per_atom": -1.844, "band_gap_with_spin_orbit_eV": 1.41, "least_direct_gap_with_spin_orbit_eV": 1.48, "dimensions_of_bonding": 3, "is_polar": false, "nearest_neighbours_Å": {"Ag–O": 2.0, "Pa–O": 2.0, "Cd–O": 2.13}, "neighbours": {"Ag": "4 O at 2.00 Å [AgO₄ square, angles 85 to 95°]", "Cd": "5 O (1 at 2.13, 2 at 2.28 and 2 at 2.36 Å) [distorted CdO₅ square pyramid]", "Pa": "6 O (2 at 2.00 and 4 at 2.29 Å, the nearest two 180° apart) [PaO₆ octahedron, uneven bonds, angles 83 to 97°]", "O1": "1 Pa at 2.00 Å and 1 Cd at 2.13 Å", "O2": "1 Ag at 2.00 Å, 2 Cd at 2.28 and 2.36 Å and 1 Pa at 2.29 Å"}, "shortest_distances_of_other_pairs_Å": {"Ag–Cd": 3.27, "Cd–Pa": 3.44, "Cd–Cd": 3.49, "Ag–Pa": 3.91}, "lowest_mixture_of_other_formulas": [{"formula": "CdPa2O6", "space_group": "Immm", "share_of_atoms": 0.45, "formation_energy_eV_per_atom": -3.33, "structure_is_by_analogy": true}, {"formula": "Ag2CdO4", "space_group": "I4_1/a", "share_of_atoms": 0.35, "formation_energy_eV_per_atom": -0.468, "structure_is_by_analogy": true}, {"formula": "CdO", "space_group": "Fm-3m", "share_of_atoms": 0.2, "formation_energy_eV_per_atom": -1.257, "structure_is_from": "the Materials Project"}], "energy_above_that_mixture_meV_per_atom": 81}, "notes_on_the_results": {"notes": ["DFT reaches this structure both by itself and after a learned potential has taken the relaxation's first steps. No distortion of lower symmetry was looked for, except any that an order of spins or orbitals brings, so the crystal may be unstable against one.", "Through its 4 O, Ag shares edges with 2 Cd, and corners with 4 Cd and 4 Pa. Through its 5 O, Cd shares edges with 1 Ag, 2 Cd and 1 Pa, and corners with 2 Ag and 3 Pa. Through its 6 O, Pa shares edges with 2 Cd, and corners with 4 Ag and 6 Cd.", "The formation energy is relative to fcc Ag, hcp Cd, tetragonal Pa and O₂ molecules.", "No moments survive from a start with parallel spins.", "The band gap is indirect, from the zone-boundary point k = (0.5, 0.5, 0) to a point near k = (1, 0.43, −0.5). The least direct gap lies at a point near k = (1, 0.28, −0.5). Here k is in the reciprocal axes of the conventional cell."]}, "run_times": {"relaxation_and_ground_state": ["The learned potential PET-MAD, first guess at the structure, which DFT may not use (10 atoms): 11 s on 4 vCPUs (AMD EPYC).", "r²SCAN single point, 4 runs (10 atoms): from 10 s (48 k-points) to 31 s (256 k-points) on 4 vCPUs (Intel Xeon), summing to 77 s.", "r²SCAN relaxation, 3 runs (10 atoms): from 14 s (72 k-points, 2 steps) to 36 s (72 k-points, 8 steps) on 4 vCPUs (Intel Xeon), summing to 76 s.", "r²SCAN single point with band energies, 2 runs (10 atoms, 72 k-points): 9 s (bands at 28 k-points) and 16 s (bands at 112 k-points) on 4 vCPUs (Intel Xeon).", "r²SCAN+SOC single point with band energies, 2 runs (10 atoms, 48 k-points): 10 s (bands at 12 k-points) and 11 s (with a search for the band edges over many further k-points) on 16 vCPUs (Intel Xeon).", "Together these used 18 vCPU-minutes."]}}